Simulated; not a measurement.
{"formula": "Gd2HfO5", "space_group": "C2/c", "property": "electronic permittivity and Born charges", "method": {"name": "HSE06 perturbation theory, with the ions held, on the structure from r²SCAN, in its magnetic order", "program": "dft", "known_error": "In our tests of HSE06 on 15 magnetic insulators, beside four in which it gave no value or didn't finish, the electronic permittivity was typically 6% from the measured one, and no crystal's mean error was much over 10%, except in two compounds of Eu, whose values were 20 and 51% too high."}, "notes": ["The indices and the reflectance, at normal incidence, hold well below the gap and above the vibrations, and the polarisability is by Clausius and Mossotti's relation. A single permittivity is a mean over directions, and the single index and the reflectance follow from the mean electronic permittivity. The principal indices are listed lowest first, and the birefringence is their spread.", "Tensors have x along a and y in the plane of a and b, and a Born tensor is that of the atom at its site's listed position, with a row for each direction of the field. An element's sites are numbered in the structure's order.", "The structure's stability wasn't tested in HSE06.", "The values leave out spin–orbit coupling.", "The remaining notes are on the crystal's structure and ground state.", "The gap in r²SCAN is typically 20 to 30% too narrow, by our tests.", "r²SCAN can choose the wrong magnetic order, or give one to a crystal that really has none."], "caution": "The crystal's structure or ground state is in some doubt; see the notes after the results.", "structure": {"cell": {"a": 12.011, "b": 5.507, "c": 7.67, "beta": 113.87}, "sites": [["Gd", "8f", 0.1426, 0.4878, 0.2624], ["Hf", "4a", 0, 0, 0], ["O", "4e", 0, 0.1704, 0.25], ["O", "8f", 0.0761, 0.3221, 0.9624], ["O", "8f", 0.1711, 0.1599, 0.6421]], "relaxed_in": "r²SCAN", "starting_structure": "a calculated one from the Alexandria database"}, "values": {"electronic_permittivity": 3.87, "refractive_index": 1.97, "principal_refractive_indices": [1.927, 1.973, 1.999], "birefringence": 0.072, "reflectance_below_the_gap": 0.106, "electronic_polarisability_Å3_per_formula_unit": 13.5, "electronic_permittivity_tensor": [[3.89, 0, -0.03], [0, 4.0, 0], [-0.03, 0, 3.72]], "born_charges_e": [{"site": "Gd", "mean": 3.86, "tensor": [[4.03, -0.18, -0.1], [-0.18, 3.93, 0.07], [-0.15, 0.01, 3.61]]}, {"site": "Hf", "mean": 5.22, "tensor": [[4.88, -0.34, -0.02], [-0.15, 5.84, 0.1], [0.09, 0.07, 4.93]]}, {"site": "O1", "mean": -2.6, "tensor": [[-2.17, 0, 0.81], [0, -2.57, 0], [0.91, 0, -3.05]]}, {"site": "O2", "mean": -2.59, "tensor": [[-2.19, -0.73, 0.42], [-0.78, -2.92, 0.15], [0.42, 0.25, -2.65]]}, {"site": "O3", "mean": -2.58, "tensor": [[-3.2, 0.22, -0.71], [0.2, -2.64, -0.39], [-0.76, -0.41, -1.9]]}]}, "ground_state": {"method": "r²SCAN", "program": "dft", "energy_above_hull_meV_per_atom": 60, "magnetic_order": "antiferromagnetic"}, "notes_on_the_results": {"notes": ["The remaining notes are on the crystal's structure and ground state.", "Another structure of this formula, one from the Materials Project in space group Pnma, lies 11 meV per atom below the crystal."]}, "run_times": {"this_property": ["HSE06 single point (16 atoms, 12 k-points, spin-polarised): 34 s on 16 vCPUs (AMD EPYC).", "HSE06 DFPT permittivity and Born charges with their ground state (16 atoms, 12 k-points, further k-points of its own for the field's response, spin-polarised): 7.3 min on 16 vCPUs (AMD EPYC).", "Together these used 2.1 vCPU-hours."]}}